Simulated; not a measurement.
{"formula": "Mo2Co", "space_group": "I4/mcm", "property": "altermagnetism and spin splitting", "method": {"name": "r²SCAN", "program": "dft", "known_error": "Its classing of a given order agreed with a second analysis for all 137 antiferromagnets in our tests, so it is as sure as the calculated order and structure."}, "notes": ["The remaining notes are on the crystal's structure and ground state.", "r²SCAN puts the magnetic metals Cr, Fe and Co too low in energy beside many of their compounds, so one that has been made can seem unstable, most of all where that element is among its competing phases."], "caution": "The crystal's structure or ground state is in some doubt; see the notes after the results.", "structure": {"cell": {"a": 5.901, "c": 4.789}, "sites": [["Mo", "8h", 0.1567, 0.6567, 0], ["Co", "4a", 0, 0, 0.25]], "relaxed_in": "r²SCAN", "starting_structure": "a calculated one from the Alexandria database"}, "values": {"is_altermagnet": false, "largest_spin_moment_within_a_sphere_μB": 0.77}, "ground_state": {"method": "r²SCAN", "program": "dft", "energy_above_hull_meV_per_atom": 126, "magnetic_order": "antiferromagnetic"}, "notes_on_the_results": {"notes": ["In the calculated order, spins are opposed in all of the Co–Co pairs at 2.39 Å. The real crystal's pattern can be another.", "It isn't an altermagnet, since a translation takes one spin's atoms to the other's, which makes the two spins' bands the same at every k-point. None of the orders that were searched is one.", "The remaining notes are on the crystal's structure and ground state.", "DFT often gives a metal weak moments that the real one lacks, so this one's may not be real."]}}